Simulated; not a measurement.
{"formula": "LaAu11Ga", "space_group": "C2/m", "property": "Bader charges", "method": {"name": "r²SCAN, with Bader's analysis of the density", "program": "our DFT code", "known_error": "In our tests on over 100 crystals, our DFT code's and VASP's mean charges of an element differed by 0.01 e in the median, and by about 0.3 e at most, in perchlorates, where our DFT code's match a calculation with all the electrons."}, "notes": ["Sites are numbered by element in the order of the structure's list, and are given only where an element's atoms differ by 0.05 e or more.", "A Bader charge is not an oxidation state: in a salt it's usually smaller, and in an alloy it also counts how the atoms share the space.", "Our own script averages the atoms' charges, and gives any maximum of the density on a bond between two like atoms of a non-metal or metalloid to those atoms.", "Electrons between the atoms, as in an electride, count as an atom's unless the density has a maximum there.", "The values leave out spin–orbit coupling."], "values": {"mean_charges_e": {"La": 1.83, "Au": -0.24, "Ga": 0.77}, "charges_of_unlike_sites_e": {"Au1": -0.31, "Au2": -0.15, "Au3": -0.31, "Au4": -0.19}, "mean_basin_volumes_Å3": {"La": 21.4, "Au": 19.5, "Ga": 12.2}}, "structure": {"cell": {"a": 5.498, "b": 13.278, "c": 7.112, "beta": 106.89}, "sites": [["La", "2a", 0, 0, 0], ["Au", "2c", 0, 0, 0.5], ["Au", "4e", 0.25, 0.25, 0], ["Au", "8j", 0.0708, 0.3947, 0.2197], ["Au", "8j", 0.1359, 0.1776, 0.348], ["Ga", "2d", 0, 0.5, 0.5]], "relaxed_in": "r²SCAN", "starting_structure": "a calculated one from the Alexandria database"}, "ground_state": {"method": "r²SCAN", "program": "our DFT code", "energy_above_hull_meV_per_atom": 20, "magnetic_order": "none"}, "run_times": {"this_property": ["Our DFT code, r²SCAN single point with Bader charges (13 atoms, 420 k-points): 41 s on 16 vCPUs (AMD EPYC)."]}}